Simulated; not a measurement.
{"formula": "La2Ni3RuAs4", "space_group": "P-4m2", "property": "relaxed structure and formation energy", "method": {"name": "r²SCAN", "program": "dft", "known_error": "On magnetic metals in our tests, it missed measured formation enthalpies by 0.08 eV per atom and volumes by 2% on average. Its competing phases and elements may have used any of our builds. Put on one zero, their energies agreed within 0.13 meV per atom in nine of ten, but about one magnetic run in fifty ended in another state."}, "notes": ["A learned potential took the relaxation's first steps, and DFT finished it. No distortion of lower symmetry was looked for, except any that an order of spins or orbitals brings, so the crystal may be unstable against one.", "In our tests the cohesive energies of 22 transition metals missed by 0.4 eV per atom on average, and a compound carries its elements' errors in proportion.", "The states at the Fermi level are averaged over about 0.1 eV.", "A label such as Ni1 counts that element's sites, in the structure's order.", "Our list of phases has no other structure of this formula, so none was compared."], "caution": "Some of these results are doubtful; see the notes after them.", "structure": {"cell": {"a": 4.237, "c": 9.676}, "sites": [["La", "2g", 0, 0.5, 0.2547], ["Ni", "1a", 0, 0, 0], ["Ni", "2g", 0, 0.5, 0.6135], ["Ru", "1b", 0.5, 0.5, 0], ["As", "1c", 0.5, 0.5, 0.5], ["As", "1d", 0, 0, 0.5], ["As", "2g", 0, 0.5, 0.8642]], "relaxed_in": "r²SCAN", "before_relaxation": {"source": "a calculated one from the Alexandria database", "space_group": "P-4m2", "cell": {"a": 4.249, "c": 9.761}, "sites": [["La", "2g", 0, 0.5, 0.2545], ["Ni", "1a", 0, 0, 0], ["Ni", "2g", 0, 0.5, 0.6157], ["Ru", "1b", 0.5, 0.5, 0], ["As", "1c", 0.5, 0.5, 0.5], ["As", "1d", 0, 0, 0.5], ["As", "2g", 0, 0.5, 0.8641]]}}, "values": {"formation_energy_eV_per_atom": -0.878, "energy_above_hull_meV_per_atom": 47, "cohesive_energy_eV_per_atom": 4.84, "band_gap_eV": 0.0, "states_at_fermi_level_per_eV_per_atom": 0.31, "unenhanced_sommerfeld_coefficient_mJ_per_K2_per_mol_of_atoms": 0.72, "density_g_per_cm3": 8.17, "volume_Å3_per_atom": 17.37, "magnetic_order": "ferromagnetic", "kind_of_order_is_decided_in_this_method": false, "net_moment_μB_per_formula_unit": 0.68, "dimensions_of_bonding": 3, "is_polar": false, "nearest_neighbours_Å": {"Ni–As": 2.39, "Ru–As": 2.49, "La–As": 3.18}, "neighbours": {"La": "8 As (4 at 3.18 and 4 at 3.21 Å), 6 Ni (2 at 3.25 and 4 at 3.26 Å) and 2 Ru at 3.25 Å [1 more As at 3.78 Å]", "Ni1": "4 As at 2.49 Å, 4 Ru at 3.00 Å and 4 La at 3.25 Å [NiAs₄ tetrahedron, angles 106 to 116°]", "Ni2": "5 As (4 at 2.39 and 1 at 2.43 Å) and 4 La at 3.26 Å [distorted NiAs₅ square pyramid]", "Ru": "4 As at 2.49 Å, 4 Ni at 3.00 Å and 4 La at 3.25 Å [RuAs₄ tetrahedron, angles 106 to 116°]", "As1 and As2": "4 Ni at 2.39 Å and 4 La at 3.18 Å", "As3": "3 Ni (1 at 2.43 and 2 at 2.49 Å), 2 Ru at 2.49 Å and 4 La at 3.21 Å"}, "shortest_distances_of_other_pairs_Å": {"Ni–Ni": 3.72}, "lowest_mixture_of_other_formulas": [{"formula": "LaNi2As2", "space_group": "Pnma", "share_of_atoms": 0.5, "formation_energy_eV_per_atom": -0.936, "structure_is_from": "our own calculations"}, {"formula": "LaNiRuAs2", "space_group": "P4/nmm", "share_of_atoms": 0.5, "formation_energy_eV_per_atom": -0.914, "structure_is_by_analogy": true}], "energy_above_that_mixture_meV_per_atom": 47}, "notes_on_the_results": {"notes": ["The hull is built from a list of measured and predicted phases of these elements, in the same method. Most of those were relaxed by a learned potential and then loosely by DFT, which in a few left the potential's cell as it was. Where a further search of such a phase's structure and magnetic order ended lower and lowers the hull, that result counts.", "Through its 8 As, La shares faces with 4 La and 5 Ni, edges with 4 La, 2 Ni and 2 Ru, and corners with 4 La, 8 Ni and 4 Ru. Through its 4 As, Ni1 shares edges with 4 La and 4 Ru, and corners with 8 La and 8 Ni (Ni–As–Ni 116 to 122°). Through its 5 As, Ni2 shares faces with 5 La, edges with 4 Ni, and corners with 4 La, 6 Ni (Ni–As–Ni 122 to 125°) and 2 Ru. Through its 4 As, Ru shares edges with 4 La and 4 Ni, and corners with 8 La, 4 Ni and 4 Ru (Ru–As–Ru 116°).", "The formation energy is relative to double hcp La, ferromagnetic fcc Ni, hcp Ru and black As (not its usual form).", "The magnetic order is undecided, since the lowest states are too close to rank with confidence. DFT often gives a metal weak moments that the real one lacks, so this one's may not be real."]}, "run_times": {"relaxation_and_ground_state": ["The learned potential PET-OMat, first guess at the structure, which DFT may not use (10 atoms): 11 s on 4 vCPUs (AMD EPYC).", "r²SCAN single point, 3 runs (10 atoms): from 15 s (256 k-points, light settings) to 28 s (256 k-points, spin-polarised, light settings) on 4 vCPUs (AMD EPYC), summing to 59 s.", "r²SCAN single point, 8 runs (spin-polarised): from 19 s (10 atoms, 576 k-points) to 81 s (20 atoms, 128 k-points, light settings) on 16 vCPUs (AMD EPYC), summing to 5.3 min.", "r²SCAN relaxation, 3 runs (spin-polarised): from 25 s (10 atoms, 256 k-points, 5 steps) to 89 s (20 atoms, 288 k-points, 4 steps) on 16 vCPUs (AMD EPYC), summing to 2.4 min.", "r²SCAN single point (10 atoms, 256 k-points, spin-polarised, light settings): 81 s on 4 vCPUs (AMD EPYC).", "r²SCAN single point (20 atoms, 128 k-points, spin-polarised, light settings): 3.1 min on 16 vCPUs (AMD EPYC).", "r²SCAN single point with band energies (10 atoms, 576 k-points, bands at 144 k-points, spin-polarised): 35 s on 16 vCPUs (AMD EPYC).", "Together these used 3.2 vCPU-hours."]}}